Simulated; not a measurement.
{"formula": "C10H10N12O2Zn", "space_group": "P2_1/c", "property": "effective masses", "method": {"name": "r²SCAN+rVV10 without spin–orbit coupling or phonons, as the bare bands' conductivity masses, averaged over each edge's carriers at 300 K", "program": "The DFT code and BoltzTraP2 26.3.1"}, "notes": ["A carrier's mass is the harmonic mean over directions.", "The distance to the next band is the least at one k-point, among the states within 0.1 eV of the edge.", "Coordinates of k are in the reciprocal axes of the conventional cell.", "The remaining notes are on the crystal's structure and ground state.", "In a crystal of molecules, the gap in r²SCAN+rVV10 was typically 35 to 45% narrower than by G₀W₀ in our tests."], "structure": {"cell": {"a": 6.092, "b": 11.284, "c": 10.422, "beta": 108.44}, "sites": [["Zn", "2a", 0, 0, 0], ["C", "4e", 0.0411, 0.2451, 0.5698], ["C", "4e", 0.1094, 0.1266, 0.5858], ["C", "4e", 0.1255, 0.7048, 0.3725], ["C", "4e", 0.2809, 0.2237, 0.9433], ["C", "4e", 0.3472, 0.1577, 0.4595], ["O", "4e", 0.2495, 0.5241, 0.6882], ["N", "4e", 0.1292, 0.18, -0.0011], ["N", "4e", 0.1956, 0.5923, 0.3938], ["N", "4e", 0.2256, 0.7415, 0.7914], ["N", "4e", 0.2621, 0.083, 0.5313], ["N", "4e", 0.3411, 0.577, 0.3228], ["N", "4e", 0.359, 0.6765, 0.2617], ["H", "4e", 0.037, 0.0667, 0.6433], ["H", "4e", 0.2489, 0.6033, 0.7299], ["H", "4e", 0.352, 0.1629, 0.8861], ["H", "4e", 0.4075, 0.5058, 0.6894], ["H", "4e", 0.4709, 0.1229, 0.414]], "relaxed_in": "r²SCAN+rVV10", "starting_structure": "a measured one from the Crystallography Open Database"}, "values": {"electron_mass_mₑ": 4.3, "electron_masses_by_direction_mₑ": {"at 8° from the normal to the ab plane": 2.3, "at 8° from a": 6.5, "along b": 10}, "electron_density_of_states_mass_mₑ": 4.7, "effective_density_of_conduction_states_at_300_K_per_cm3": 2.5e+20, "conduction_bottom_at": "Γ", "distance_to_the_next_conduction_band_eV": 0.0, "hole_mass_mₑ": 3.3, "hole_masses_by_direction_mₑ": {"along b": 1.5, "along a": 4.9, "normal to the ab plane": 33}, "hole_density_of_states_mass_mₑ": 6.7, "effective_density_of_valence_states_at_300_K_per_cm3": 4.4e+20, "valence_top_at": "near k = (0.14, 0, −0.35)", "distance_to_the_next_valence_band_eV": 0.0}, "ground_state": {"method": "r²SCAN+rVV10", "program": "dft", "energy_above_hull_meV_per_atom": 248, "magnetic_order": "none"}, "notes_on_the_results": {"notes": ["The valence band comes within 0.02 eV of its top at Γ too.", "The remaining notes are on the crystal's structure and ground state.", "Its volume ends 5% smaller than in the measured structure from which it began. The calculation leaves out thermal and zero-point expansion."], "on_the_method": {"known_error": "We have no test on crystals of molecules or on bands as narrow as its electrons' and holes', whose masses depend strongly on the functional, and whose real carriers often hop as small polarons."}}, "run_times": {"this_property": ["r²SCAN+rVV10 single point with band energies, 7 runs (70 atoms, 20 k-points): from 12 s (bands at 1 k-point) to 4.8 min (bands at 320 k-points) on 16 vCPUs (Intel Xeon), summing to 15 min.", "BoltzTraP2, band interpolation and Boltzmann transport (70 atoms, 12 bands, 641 irreducible k-points): 15 s on 4 vCPUs (AMD EPYC).", "Together these used 3.9 vCPU-hours."]}}